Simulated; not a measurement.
{"formula": "BaIn2O4", "space_group": "P2_1/m", "property": "lattice thermal conductivity", "of": {"temperature_K": 600}, "method": {"name": "the phonons' Boltzmann equation with three-phonon, four-phonon and isotope scattering, and wave-like tunnelling between branches, on forces from r²SCAN", "program": "The DFT code, phono3py 4.13 and FourPhonon 1.3, with our own scripts for the force constants", "known_error": "In our test of r²SCAN near 300 K on 7 crystals with such strongly damped phonons, it was typically a factor of 1.4 from the measured value, and mostly too low."}, "notes": ["The crystal is taken as perfectly ordered, and any mixing of its elements on one kind of site, as in a solid solution, would usually lower the conductivity, and greatly if their masses differ widely.", "The conductivity is a mean over directions, for the perfect lattice as it is at 0 K, whether or not that survives to this temperature.", "The force constants were fitted to the forces in 100 randomly displaced supercells, with Born charges found by perturbation theory with r²SCAN.", "The strongest bonds set the cubic forces' share, which says little of a loosely held atom.", "The carriers' medians are weighted by the heat that each mode carries, and that of the free path needn't be the product of the other two. These medians follow whichever modes still carry the heat, so more scattering can raise them.", "Branches are counted from the lowest at each wavevector.", "The phonons' mesh has 539 wavevectors, and a listed mode's share of the heat is that of all its equivalent wavevectors together. The modes nearest Γ also stand for the longer waves that the mesh misses, so their shares, and those of the lowest frequencies, depend on the mesh.", "Tunnelling between branches is in the conductivity, and is left out of the shares of the heat and of the medians.", "The grains' walls are taken to scatter every phonon. The values by axis within one grain have the bulk crystal's tunnelling.", "An element's sites are numbered in the order in which the structure lists them.", "Wavevectors q are in the reciprocal axes of the conventional cell.", "The remaining notes are on the crystal's structure and ground state.", "The gap in r²SCAN is typically 20 to 30% too narrow, by our tests."], "caution": "Some of these results are doubtful; see the notes after them.", "structure": {"cell": {"a": 6.379, "b": 4.352, "c": 8.09, "beta": 101.19}, "sites": [["Ba", "2e", 0.2315, 0.25, 0.4267], ["In", "2e", 0.3457, 0.25, 0.8684], ["In", "2e", 0.8442, 0.25, 0.8883], ["O", "2e", 0.0396, 0.25, 0.6946], ["O", "2e", 0.1454, 0.25, 0.0702], ["O", "2e", 0.5593, 0.25, 0.6895], ["O", "2e", 0.6376, 0.25, 0.0693]], "relaxed_in": "r²SCAN", "starting_structure": "a calculated one from the Open Quantum Materials Database"}, "values": {"conductivity_W_per_m_K": 3.0, "conductivity_by_axis_W_per_m_K": {"a": 3.7, "b": 3.1, "c": 2.1}, "principal_conductivities_W_per_m_K": [2.1, 3.1, 3.7], "isotopically_pure_conductivity_W_per_m_K": 3.0, "conductivity_in_100_nm_grains_W_per_m_K": 2.4, "conductivity_by_axis_within_one_100_nm_grain_W_per_m_K": {"a": 3.1, "b": 2.5, "c": 1.5}, "frequency_below_which_heat_is_carried_in_100_nm_grains_cm-1": {"50%": 72, "90%": 214}, "percent_of_heat_by_the_lowest_three_branches_in_100_nm_grains": 53, "lattice_thermal_diffusivity_mm2_per_s": 1.2, "isochoric_heat_capacity_MJ_per_m3_K": 2.51, "heat_carriers": {"median_free_path_nm": 14, "median_speed_km_per_s": 2.4, "median_lifetime_ps": 5.2, "percent_of_heat_capacity_that_carries_half_the_heat": 1.2}, "frequency_below_which_heat_is_carried_cm-1": {"50%": 56, "90%": 197}, "percent_of_heat_by_frequency_cm-1": {"0 to 50": 44, "50 to 100": 28, "100 to 150": 12, "150 to 200": 6, "200 to 250": 4, "250 to 300": 1, "300 to 350": 1, "over 350": 4}, "percent_of_heat_by_branch": {"1": 22, "2": 23, "3": 17, "4": 6, "5": 3, "6": 2, "7 to 42": 27}, "modes_that_carry_the_most_heat": [{"branch": 3, "at": "q = (0, 0, 1/7)", "equivalent_wavevectors": 2, "frequency_cm-1": 32, "speed_km_per_s": 5.2, "lifetime_ps": 28, "percent_of_heat": 3.1}, {"branch": 1, "at": "q = (0, 0, 1/7)", "equivalent_wavevectors": 2, "frequency_cm-1": 12, "speed_km_per_s": 2.0, "lifetime_ps": 160, "percent_of_heat": 2.6}, {"branch": 1, "at": "q = (0, 1/11, 0)", "equivalent_wavevectors": 2, "frequency_cm-1": 16, "speed_km_per_s": 2.4, "lifetime_ps": 76, "percent_of_heat": 2.3}, {"branch": 3, "at": "q = (0, 1/11, 1/7)", "equivalent_wavevectors": 4, "frequency_cm-1": 44, "speed_km_per_s": 4.7, "lifetime_ps": 12, "percent_of_heat": 2.2}, {"branch": 2, "at": "q = (0, 1/11, 0)", "equivalent_wavevectors": 2, "frequency_cm-1": 19, "speed_km_per_s": 2.7, "lifetime_ps": 55, "percent_of_heat": 2.1}, {"branch": 3, "at": "q = (1/7, 0, 0)", "equivalent_wavevectors": 2, "frequency_cm-1": 43, "speed_km_per_s": 5.1, "lifetime_ps": 13, "percent_of_heat": 1.9}, {"branch": 2, "at": "q = (1/7, 0, 0)", "equivalent_wavevectors": 2, "frequency_cm-1": 21, "speed_km_per_s": 2.8, "lifetime_ps": 44, "percent_of_heat": 1.9}, {"branch": 3, "at": "q = (1/7, 1/11, 0)", "equivalent_wavevectors": 4, "frequency_cm-1": 53, "speed_km_per_s": 4.5, "lifetime_ps": 7.9, "percent_of_heat": 1.4}], "heat_capacity_weighted_anharmonic_linewidth_percent_of_frequency": 4.8, "cubic_forces_at_classical_thermal_displacements_percent_of_harmonic": 23, "four_phonon_percent_of_heat_carrying_phonons_scattering": 10, "tunnelling_percent_of_conductivity": 14}, "ground_state": {"method": "r²SCAN", "program": "dft", "energy_above_hull_meV_per_atom": 0, "magnetic_order": "none"}, "notes_on_the_results": {"notes": ["The direction of the lowest principal value lies along the normal to a and b.", "The conductivity would be 10% higher without four-phonon scattering, and unchanged in the relaxation-time approximation.", "Our own correction for the longest sound waves, which phono3py's mesh samples poorly, gives 11% of the conductivity.", "Tunnelling isn't calculated again for the mean values without four-phonon scattering, with one isotope of each element and in grains, but is held at 0.41 W/(m K).", "By the fitted force constants, the lowest optical mode at Γ is 62 cm⁻¹, moving the atoms mostly along a, with 67% of its kinetic energy on Ba and 28% on In (16% on In2 and 12% on In1); and the lowest mode of the waves that double the cell, at q = (0, 0, 1/2), is 32 cm⁻¹, moving the atoms mostly along b, with 69% of its kinetic energy on In (41% on In1 and 29% on In2), 16% on O and 14% on Ba. Under 40 cm⁻¹ the fit can be off by tens of cm⁻¹, and can hide a weak instability.", "At 600 K its phonons are strongly damped. Heat then also shifts their frequencies, which is left out, and can change the value by a third or more.", "A separate calculation of its harmonic spectrum, by frozen waves, found no imaginary mode at its own wavevectors."]}, "run_times": {"this_property": ["Drawing of randomly displaced supercells: 2 s on 4 vCPUs (AMD EPYC).", "r²SCAN single point, 64 runs: from 7 s (70 atoms, 4 k-points) to 22 s (70 atoms, 2×2×2 k-mesh) on 16 vCPUs (AMD EPYC), summing to 14 min.", "r²SCAN single point, 40 runs: from 13 s (42 atoms, 6 k-points) to 27 s (70 atoms, 3 k-points) on 4 vCPUs (AMD EPYC), summing to 14 min.", "r²SCAN DFPT permittivity and Born charges with their ground state (14 atoms, 72 k-points, further k-points of its own for the field's response): 19 s on 16 vCPUs (AMD EPYC).", "phono3py and FourPhonon, phonon Boltzmann transport with three-phonon scattering and randomly sampled four-phonon processes, after a fit of force constants to given forces (14 atoms, 539 three-phonon q-points): 5.5 min on 16 vCPUs (AMD EPYC).", "Together these used 6.1 vCPU-hours."]}}